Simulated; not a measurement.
{"material": "amorphous SiO₂/largely crystalline HfO₂ with an oxide layer of 50% Nb and 50% W", "family": "dipole layers between amorphous silica and largely crystalline hafnia", "design": {"dopant": "W", "codopant": "Nb", "share": 50}, "added_cations_1e14_per_cm2": {"Nb": 3.63, "W": 3.63}, "method": "Learned potentials made this structure. NEP89 quenched the two films, and PET-MAD relaxed them, and then, with every mass set to 25 u, melted the middle of the stack at 5000 K, held it at 3200 K for 4.5 ps, cooled it to 1400 K in 9 ps and then to 100 K, and relaxed it. r²SCAN at 500 eV (PAW, Γ point, dipole correction) then relaxed it for up to 12 steps, towards 0.12 eV/Å. Atoms tagged 0 stayed where the potentials put them, and those tagged 2 moved as one body. The undoped stacks' and crystalline oxides' values were calculated beforehand in the DFT code, with the same PAW files. A threshold shift is the vacuum step of a blank, which is the same stack with a layer of HfO₂, less this stack's.", "check_against_measurements": "This method missed its check: for six elements, differences between mean shifts were 0.32 V off, where 0.25 was allowed and predicting no change gives 0.44. That supports a large change's direction, and not its size. The other quantities are unchecked. No measured shift was compared for Nb. No measured shift was compared for W.", "limits": "There is no silicon channel, gate metal or fixed charge, and the layer was put at the interface by hand. The potentials have no explicit long-range electrostatics. PET-MAD's energies favour large dipoles more than r²SCAN's do, so it probably exaggerates differences between layers. The slab's free faces can set its gap. The melt's height is fixed by an assumed volume for each oxide, which the added thickness mostly repeats.", "note": "This is one small glass. Its step scatters from glass to glass by 0.6 to 1.2 V, depending on the layer, so only the mean of many is a prediction. A state's shares are as the DFT code divides it among the atoms, and another division would give other shares.", "zero_of_the_shifts": "The blank only adds HfO₂ to HfO₂, which should shift nothing, yet its vacuum step lies 0.26 ± 0.05 V from that of the stack with no layer, for an unknown cause. So the zero of these shifts is unsure by about that much, and those from the blank were mostly more negative than the measured ones. This layer's mean shift is negative from the blank and positive from the stack with no layer, so the calculation doesn't show which way it moves a threshold.", "threshold_shift_of_all_cells_V": {"mean": -0.251, "standard_error": 0.067, "cells": 125, "mean_from_the_stack_with_no_layer": 0.015}, "r2SCAN": {"vacuum_step_hafnia_less_silica_eV": 0.013, "slab_gap_eV": 2.26, "highest_filled_state_shares": {"Si": 0.0, "O": 0.95, "Hf": 0.05, "W": 0.0, "Nb": 0.0}, "lowest_empty_state_shares": {"Si": 0.02, "O": 0.36, "Hf": 0.03, "W": 0.54, "Nb": 0.05}, "threshold_shift_V": -1.279, "largest_force_left_eV_per_angstrom": 0.541, "dopants": {"Nb": {"effective_coordination_number": 4.15, "oxygen_bond_angstrom": 1.875, "share_of_its_oxygens_on_Si": 0.24, "share_of_its_oxygens_on_Hf": 0.53}, "W": {"effective_coordination_number": 4.59, "oxygen_bond_angstrom": 1.842, "share_of_its_oxygens_on_Si": 0.2, "share_of_its_oxygens_on_Hf": 0.55}}, "Si_O_Si_bridges": 44, "oxygens_on_one_Si": 8, "O_O_bonds": 0}, "structure_from_the_learned_potentials": {"cell_angstrom": [10.5, 10.5, 30.0], "elements": "Si O Si O O O O O O Si O O Si O O O Si O O O Si O O O Si O O O O O Si O Si Si Si Si Si Si O O O O O Si Si O O O Si O O Si O Si Si O O Si O Si O O O O Si O O O O O Si O O O O Hf O O O O Hf O O Hf O Hf Hf O O O O O Hf O Hf O Hf O Hf Hf Hf O Hf O Hf O Hf O Hf O O Hf O O Hf O Hf O O O O O O Hf Hf Hf Hf O O O O Hf O O O O O O O O O Hf O O O W Nb O O O O O O O Nb O W Nb O O O O O O O O W O O O Nb W O O", "tags": "110101100111101110000000111110101111000111001001001010011001101110010001122221121222121211112112111212122211222112112211121112211222222211112212111111111111111111111111111111", "positions_angstrom": [[10.43, 7.248, 13.498], [1.699, 8.692, 17.422], [9.562, 9.841, 6.338], [0.233, 8.045, 12.12], [8.583, 8.67, 5.73], [0.44, 5.69, 13.409], [3.681, 2.426, 10.648], [3.155, 3.699, 7.893], [9.185, 4.072, 5.633], [3.85, 5.529, 11.307], [2.411, 0.311, 9.874], [9.919, 10.212, 10.755], [7.612, 8.268, 9.537], [2.905, 9.26, 7.625], [3.904, 8.605, 9.858], [6.133, 3.092, 10.068], [2.591, 9.318, 9.243], [1.441, 1.63, 7.328], [7.373, 2.01, 5.812], [2.531, 6.176, 7.343], [7.741, 3.559, 6.264], [5.068, 5.57, 7.622], [2.299, 7.861, 5.402], [6.284, 1.317, 8.084], [2.223, 1.769, 10.541], [1.344, 2.763, 9.613], [9.114, 7.821, 10.011], [4.868, 4.382, 11.907], [7.715, 0.416, 12.081], [8.574, 0.166, 7.354], [6.166, 0.25, 12.538], [7.752, 3.458, 7.919], [5.011, 8.221, 10.966], [7.122, 2.418, 8.992], [5.08, 2.877, 11.273], [8.429, 0.352, 10.627], [7.122, 0.737, 6.827], [2.515, 6.272, 5.725], [0.587, 4.054, 7.348], [6.192, 10.236, 14.05], [5.509, 1.732, 12.333], [3.681, 5.574, 9.726], [2.121, 0.061, 5.424], [1.067, 1.28, 5.759], [7.749, 6.99, 14.938], [4.037, 5.784, 5.248], [10.129, 0.573, 5.425], [1.225, 8.537, 9.715], [3.575, 5.255, 8.177], [0.416, 9.106, 6.849], [8.842, 7.333, 13.795], [7.108, 8.424, 6.428], [0.062, 5.029, 20.407], [5.492, 5.781, 6.062], [1.964, 9.177, 6.299], [7.491, 9.852, 9.784], [4.296, 8.401, 14.844], [1.657, 3.068, 8.065], [7.347, 8.009, 7.988], [1.927, 5.065, 13.331], [6.395, 7.598, 10.371], [6.373, 9.893, 6.269], [4.383, 6.974, 11.834], [2.36, 5.112, 11.786], [10.393, 8.639, 10.641], [0.985, 2.749, 5.05], [1.237, 5.369, 5.177], [8.351, 1.772, 9.86], [6.233, 7.219, 5.796], [6.572, 4.59, 5.736], [0.334, 4.105, 5.747], [6.916, 8.226, 15.524], [7.669, 1.738, 21.339], [2.357, 8.263, 23.129], [0.594, 3.33, 24.944], [4.106, 7.149, 23.416], [5.851, 5.743, 22.93], [3.83, 5.177, 19.104], [5.373, 1.914, 18.489], [7.61, 0.523, 24.881], [5.799, 5.836, 20.732], [4.102, 3.334, 24.943], [0.6, 0.521, 24.887], [4.099, 1.898, 23.418], [0.725, 7.778, 14.806], [0.606, 7.146, 23.423], [1.703, 3.771, 16.679], [7.597, 3.332, 24.94], [8.525, 6.294, 16.219], [4.741, 8.792, 17.404], [7.182, 3.416, 17.452], [3.042, 0.834, 19.115], [9.348, 4.482, 24.517], [1.777, 2.857, 18.41], [7.084, 2.408, 19.527], [2.344, 0.486, 22.932], [9.303, 6.654, 20.378], [10.3, 7.166, 18.489], [0.375, 3.196, 19.811], [2.347, 4.481, 24.518], [3.755, 3.125, 19.237], [5.849, 3.014, 23.122], [9.222, 0.485, 20.758], [4.098, 5.773, 24.884], [0.595, 1.896, 23.415], [4.112, 8.582, 24.944], [3.903, 6.936, 18.06], [3.693, 3.314, 17.03], [5.85, 4.483, 24.512], [7.605, 8.582, 24.942], [5.856, 8.266, 23.121], [5.452, 2.356, 16.449], [7.017, 1.977, 15.074], [9.348, 5.742, 22.937], [2.261, 5.795, 20.8], [6.832, 10.223, 17.075], [9.358, 9.734, 24.513], [9.359, 8.264, 23.129], [2.436, 7.315, 19.365], [0.746, 2.311, 15.665], [9.554, 8.893, 20.614], [0.61, 8.579, 24.95], [9.09, 2.413, 19.341], [6.124, 9.221, 18.849], [0.841, 8.662, 19.572], [7.601, 1.898, 23.411], [5.858, 9.731, 24.513], [7.495, 6.833, 21.246], [8.183, 5.451, 19.036], [5.853, 0.489, 22.93], [7.596, 5.775, 24.89], [7.605, 7.149, 23.417], [4.102, 0.523, 24.886], [2.347, 3.01, 23.132], [9.354, 0.489, 22.926], [2.342, 5.738, 22.934], [0.371, 1.676, 21.157], [5.844, 3.896, 20.207], [4.071, 6.594, 21.368], [10.332, 4.224, 17.676], [0.6, 5.771, 24.894], [2.357, 9.732, 24.518], [4.815, 6.015, 16.478], [9.348, 3.016, 23.124], [9.89, 1.366, 13.705], [8.703, 9.903, 17.61], [8.569, 4.731, 17.358], [3.113, 5.842, 14.118], [5.329, 9.592, 11.764], [4.641, 0.614, 15.915], [0.722, 7.197, 21.215], [1.525, 1.805, 12.009], [1.898, 9.714, 20.854], [7.556, 0.262, 19.367], [0.65, 7.455, 16.709], [1.806, 5.888, 16.75], [3.376, 0.241, 20.704], [8.81, 2.099, 15.209], [7.946, 8.431, 18.508], [8.986, 3.874, 15.43], [9.574, 8.887, 16.458], [2.14, 0.44, 14.248], [5.563, 7.227, 19.199], [9.002, 1.092, 16.763], [2.327, 3.804, 20.602], [5.082, 3.747, 14.908], [5.43, 9.457, 15.584], [6.644, 6.04, 14.21], [10.137, 10.302, 18.746], [4.029, 1.889, 21.216], [4.893, 5.517, 14.746], [1.187, 1.781, 13.867], [4.799, 9.696, 20.4], [1.986, 3.588, 14.027]]}, "structure_after_r2SCAN": {"cell_angstrom": [10.5, 10.5, 30.0], "elements": "Si O Si O O O O O O Si O O Si O O O Si O O O Si O O O Si O O O O O Si O Si Si Si Si Si Si O O O O O Si Si O O O Si O O Si O Si Si O O Si O Si O O O O Si O O O O O Si O O O O Hf O O O O Hf O O Hf O Hf Hf O O O O O Hf O Hf O Hf O Hf Hf Hf O Hf O Hf O Hf O Hf O O Hf O O Hf O Hf O O O O O O Hf Hf Hf Hf O O O O Hf O O O O O O O O O Hf O O O W Nb O O O O O O O Nb O W Nb O O O O O O O O W O O O Nb W O O", "tags": "110101100111101110000000111110101111000111001001001010011001101110010001122221121222121211112112111212122211222112112211121112211222222211112212111111111111111111111111111111", "positions_angstrom": [[10.306, 7.388, 13.6], [1.547, 9.111, 17.567], [9.562, 9.841, 6.338], [0.133, 8.172, 12.208], [8.583, 8.67, 5.73], [0.312, 5.829, 13.452], [3.544, 2.439, 10.815], [3.155, 3.699, 7.893], [9.185, 4.072, 5.633], [3.825, 5.726, 11.293], [2.429, 0.367, 9.779], [9.884, 10.286, 10.741], [7.63, 8.33, 9.531], [2.905, 9.26, 7.625], [3.922, 8.678, 9.871], [5.946, 3.167, 9.952], [2.591, 9.35, 9.249], [1.441, 1.63, 7.328], [7.373, 2.01, 5.812], [2.531, 6.176, 7.343], [7.741, 3.559, 6.264], [5.068, 5.57, 7.622], [2.299, 7.861, 5.402], [6.284, 1.317, 8.084], [2.123, 1.738, 10.577], [1.316, 2.779, 9.614], [9.127, 7.887, 10.013], [4.741, 4.494, 11.864], [7.706, 0.426, 12.128], [8.574, 0.166, 7.354], [6.14, 0.397, 12.558], [7.752, 3.458, 7.919], [5.046, 8.351, 10.981], [7.043, 2.465, 8.997], [4.976, 2.988, 11.248], [8.388, 0.41, 10.657], [7.122, 0.737, 6.827], [2.515, 6.272, 5.725], [0.587, 4.054, 7.348], [6.036, 10.513, 14.098], [5.582, 1.902, 12.279], [3.67, 5.638, 9.709], [2.121, 0.061, 5.424], [1.067, 1.28, 5.759], [7.6, 7.268, 15.046], [4.037, 5.784, 5.248], [10.129, 0.573, 5.425], [1.231, 8.598, 9.792], [3.575, 5.255, 8.177], [0.416, 9.106, 6.849], [8.718, 7.504, 13.895], [7.108, 8.424, 6.428], [-0.038, 5.377, 20.552], [5.492, 5.781, 6.062], [1.964, 9.177, 6.299], [7.493, 9.915, 9.759], [4.183, 8.674, 14.931], [1.657, 3.068, 8.065], [7.347, 8.009, 7.988], [1.813, 5.268, 13.234], [6.41, 7.698, 10.381], [6.373, 9.893, 6.269], [4.466, 7.105, 11.861], [2.302, 5.692, 11.775], [10.377, 8.717, 10.695], [0.985, 2.749, 5.05], [1.237, 5.369, 5.177], [8.226, 1.853, 9.941], [6.233, 7.219, 5.796], [6.572, 4.59, 5.736], [0.334, 4.105, 5.747], [6.844, 8.583, 15.585], [7.564, 2.094, 21.475], [2.239, 8.62, 23.282], [0.476, 3.686, 25.098], [3.988, 7.506, 23.569], [5.733, 6.099, 23.084], [3.692, 5.548, 19.263], [5.266, 2.184, 18.662], [7.492, 0.879, 25.034], [5.673, 6.204, 20.878], [3.984, 3.69, 25.096], [0.482, 0.877, 25.04], [3.981, 2.255, 23.571], [0.566, 7.894, 14.94], [0.488, 7.503, 23.576], [1.671, 4.241, 16.872], [7.479, 3.689, 25.094], [8.312, 6.618, 16.379], [4.673, 9.088, 17.476], [7.056, 3.721, 17.604], [2.883, 1.262, 19.28], [9.23, 4.839, 24.671], [1.63, 3.247, 18.531], [6.969, 2.75, 19.676], [2.226, 0.842, 23.086], [9.185, 6.996, 20.555], [10.2, 7.506, 18.631], [0.276, 3.544, 19.97], [2.229, 4.838, 24.671], [3.676, 3.488, 19.415], [5.731, 3.37, 23.276], [9.1, 0.829, 20.921], [3.98, 6.13, 25.037], [0.477, 2.252, 23.569], [3.994, 8.938, 25.098], [3.745, 7.262, 18.195], [3.647, 3.66, 17.237], [5.732, 4.84, 24.665], [7.487, 8.939, 25.095], [5.738, 8.622, 23.274], [5.348, 2.607, 16.633], [6.885, 2.227, 15.202], [9.23, 6.099, 23.09], [2.151, 6.154, 20.953], [6.742, 10.611, 17.173], [9.24, 10.091, 24.667], [9.241, 8.62, 23.282], [2.336, 7.713, 19.533], [0.898, 3.098, 15.452], [9.412, 9.224, 20.756], [0.492, 8.935, 25.103], [8.981, 2.824, 19.446], [6.007, 9.565, 18.947], [0.724, 9.018, 19.74], [7.483, 2.255, 23.565], [5.74, 10.088, 24.666], [7.371, 7.182, 21.392], [8.073, 5.782, 19.192], [5.735, 0.846, 23.084], [7.478, 6.131, 25.043], [7.487, 7.506, 23.57], [3.984, 0.879, 25.039], [2.229, 3.367, 23.286], [9.236, 0.845, 23.079], [2.224, 6.094, 23.088], [0.247, 2.026, 21.3], [5.689, 4.248, 20.309], [3.957, 6.956, 21.512], [10.248, 4.688, 17.707], [0.482, 6.128, 25.048], [2.239, 10.088, 24.671], [4.7, 6.323, 16.617], [9.23, 3.373, 23.277], [9.76, 1.741, 13.831], [8.603, 10.278, 17.734], [8.438, 5.061, 17.51], [2.883, 5.812, 14.326], [5.326, 9.729, 11.769], [4.522, 0.891, 16.014], [0.607, 7.557, 21.357], [1.334, 1.53, 11.972], [1.78, 10.081, 20.994], [7.464, 0.618, 19.484], [0.546, 7.821, 16.888], [1.864, 6.35, 17.038], [3.254, 0.616, 20.844], [8.655, 2.449, 15.305], [7.839, 8.801, 18.596], [8.763, 4.22, 15.565], [9.478, 9.243, 16.597], [1.987, 0.801, 14.492], [5.435, 7.588, 19.343], [9.009, 1.454, 16.832], [2.234, 4.15, 20.75], [4.997, 4.013, 15.087], [5.312, 9.742, 15.667], [6.462, 6.34, 14.347], [10.013, 10.659, 18.907], [3.937, 2.236, 21.378], [4.737, 5.768, 14.914], [1.088, 2.055, 13.8], [4.669, 10.074, 20.472], [1.961, 3.655, 13.226]]}, "run_times": ["melt and quench of 2 cells with the learned potential PET-MAD, 64 runs (174 atoms): 2,181 to 5,642 s each on 4 vCPUs (AMD EPYC, Intel Xeon).", "r²SCAN relaxation, 128 runs (174 atoms): 111 to 949 s each on 16 vCPUs (AMD EPYC, Intel Xeon).", "HSE06 single point, 4 runs (174 atoms): 442 to 530 s each on 16 vCPUs (AMD EPYC)."]}